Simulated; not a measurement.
{"capacitor": "A film of polar (Pca2₁) Hf₀.₅Zr₀.₅O₂ (001), 8 cation planes thick, at the polar bulk's lattice, between W(110) electrodes, with Nb in place of all the outermost cations and 1/2 O added for each outermost cation at the top face", "model": "It's a periodic stack at 0 K, which starts as one domain with abrupt, coherent interfaces, though the search may move their outermost anions. One slab of the electrode joins the film's top to the next image's bottom, which shorts the capacitor. The cell's area is 79.2 Å², each plane has 6 of the film's cations, and the electrodes are strained onto it. The alloy is one ordered arrangement, with the same composition in every layer, so its gap can differ from a random alloy's. Unless a change is named, the film starts stoichiometric, with each face ending in half of a plane of O, one for each outermost cation. Polarisation is counted from the cubic fluorite's, with every O kept between its two planes of cations.", "method": "Plane-wave PAW DFT in VASP 6.6.1 at 520 eV, with 2 irreducible k-points, Gaussian smearing of 0.15 eV and no spin. For each face the learned potential PET-MAD proposed structures, from a basin-hopping search of the registry and the outermost atoms' places, at one orientation of the electrode. Where it found several low ones, they were ranked by three DFT steps each, in a film of 6 cation planes whose middle was held as in the bulk. The whole stack's atoms and its third cell vector were then relaxed in r²SCAN+rVV10, with PET-MAD proposing the steps. Every other method is a single point on that structure. A barrier is the distance from the Fermi level to the film's band edge, extrapolated to its outermost cations along the straight line of the electrostatic potential at its middle's atoms, whose slope is the field. In a polar (001) fluorite that line is fitted with a tail from each face, which falls to 31% a plane, so its field is the one that the middle would have without the faces' distortions. r²SCAN+rVV10's edges are those of a crystal that repeats the film's middle, on a Γ-centred mesh and without spin–orbit coupling. Each other method's edges are those, moved by its difference from r²SCAN+rVV10 in the bulk. r²SCAN+rVV10, PBEsol, LDA and RPBE, whose gaps are too small, are each self-consistent in the whole stack, as is TASK, whose gap is wider. The values with HSE06's edges keep r²SCAN+rVV10's potential and Fermi level in the stack. The polarisation is the Berry phase of the crystal that repeats the middle, and the displacement field adds the electrons' response to the film's field, by PBEsol's optical permittivity. A layer's offset is null where it lacks a fifth or more of the bulk's anions. A contact is a pair within 1.2 times the sum of its covalent radii, and isn't a bond where anions lie between two metals.", "known_errors": "These ideal interfaces miss our marks against measured ones, which are rough, oxidised and full of defects. Our 52 barriers with HSE06's edges are a mean of 0.6 eV (28%) off, counting three that we couldn't calculate as wholly wrong, and their changes between electrodes 0.47 eV (94%), with 71% of signs right. In GaN the Fermi level always came out too near the valence band, by up to 1.2 eV. In our own tests, HSE06 in the whole stack differed from its edges alone by a mean of 0.15 eV, and by up to 0.7 (25%). An electrode twice as thick moved two stacks' barriers by up to 0.07 eV (3%), and Quantum ESPRESSO matched VASP's PBEsol barriers to a mean of 0.01 eV (under 1%). The barriers' changes on switching also miss our mark. Eight are a mean of 0.7 eV (130%) from measured ones, which is worse than guessing no change. SrRuO₃'s screening length on BaTiO₃ is 2.1 and 3.4 times two measured ones. An electrode twice as thick moved two stacks' changes by 0.05 eV (14 and 10%). The four built-in voltages that we checked against measurements were a mean of 1.3 V (about 190%) off, and two had the wrong sign. These energies have no measured values to be checked against. Faces of nearly the same energy can have very different barriers, and the search can miss a lower one. Between HfO₂, Hf₀.₅Zr₀.₅O₂ and ZrO₂ on one electrode, beyond the usual shift between those films, 30% of the barriers differed by over 0.25 eV (14% of their mean), and the worst by 2.5 eV, which can reverse the change on switching. So such a difference may come from the face that was found, and not from the film or electrode.", "numerical_checks": {"polarised_upwards": "The relaxation took 7 DFT points, and left a largest force of 0.028 eV/Å. With the faces' tails fitted, r²SCAN+rVV10's voltage across the film, as the top's barrier less the bottom's, is 0.11 V, where a plain line gives -0.04. A single point with spin ended with no moment over 0.05 µB. A finer k-mesh moves PBEsol's barriers by up to 0.020 eV (0.5% of its gap), and the voltage across the film from 0.125 to 0.101 V (by 19%).", "polarised_downwards": "The relaxation took 13 DFT points, and left a largest force of 0.041 eV/Å. With the faces' tails fitted, r²SCAN+rVV10's voltage across the film, as the top's barrier less the bottom's, is -0.32 V, where a plain line gives -0.20. A single point with spin ended with no moment over 0.05 µB. A finer k-mesh moves PBEsol's barriers by up to 0.016 eV (0.4% of its gap), and the voltage across the film from -0.269 to -0.285 V (by 6%)."}, "the_film's_bulk": {"lattice": "stress-free", "atoms_in_its_cell": 12, "that_cell's_r²SCAN+rVV10_edges_A": [5.245, 5.035, 5.057], "angles_deg": [90.0, 90.0, 90.0], "gaps_eV": {"r²SCAN+rVV10": 4.59, "PBEsol": 4.03, "LDA": 3.97, "RPBE": 4.14, "TASK": 5.33, "HSE06": 5.75}, "the_polar_phase's_r²SCAN+rVV10_polarisation_across_the_film_uC_per_cm2": 54.7, "its_PBEsol_optical_permittivity": 5.22}, "the_electrodes": {"crystal": "bcc W", "face": "W(110)", "r²SCAN+rVV10_bulk_a_b_c_A": [3.153, 3.153, 3.153], "principal_strains_to_fit_the_film_percent": [2.1, 0.3], "atomic_planes": 5, "atoms_in_its_first_plane": {"W": 11}}, "on_switching": {"about": "Each polarity has its own lowest interfaces, so these include any change in their bonding or registry, which a real electrode may not follow. The effective screening length is ε₀ times the barrier's change over the displacement field's, and is negative where that bonding outweighs the imperfect screening.", "the_bottom_electrode": {"electron_barrier_with_the_polarisation_pointing_away_less_towards_it_eV": {"r²SCAN+rVV10": -0.51, "PBEsol": -0.47, "LDA": -0.45, "RPBE": -0.48, "TASK": -0.57, "the_methods_agree_in_sign": "yes", "PBEsol_on_a_finer_k-mesh": -0.46}, "r²SCAN+rVV10_effective_screening_length_A": -0.04}, "the_top_electrode": {"electron_barrier_with_the_polarisation_pointing_away_less_towards_it_eV": {"r²SCAN+rVV10": 0.08, "PBEsol": 0.07, "LDA": 0.09, "RPBE": 0.07, "TASK": 0.09, "the_methods_agree_in_sign": "yes", "PBEsol_on_a_finer_k-mesh": 0.08}, "r²SCAN+rVV10_effective_screening_length_A": 0.006}, "built-in_voltage_as_the_top's_electron_barrier_less_the_bottom's_interpolated_to_no_displacement_field_V": {"r²SCAN+rVV10": -0.1, "PBEsol": -0.07, "LDA": -0.05, "RPBE": -0.07, "TASK": -0.09, "the_methods_agree_in_sign": "too close to tell"}, "mean_of_the_two_electron_barriers_upwards_less_downwards_eV": {"r²SCAN+rVV10": -0.3, "PBEsol": -0.27, "LDA": -0.27, "RPBE": -0.28, "TASK": -0.33, "the_methods_agree_in_sign": "yes"}, "energy_polarised_upwards_less_downwards_J_per_m2": {"r²SCAN+rVV10": -0.63, "PBEsol": -0.58, "LDA": -0.64, "RPBE": -0.45, "the_methods_agree_in_sign": "yes", "PBEsol_on_a_finer_k-mesh": -0.59}, "r²SCAN+rVV10_voltage_on_the_top_electrode_that_would_make_both_equally_stable_to_first_order_V": 0.55}, "what_the_change_does": {"about": "These are against the same capacitor with no change. The changed face was searched afresh, so they include any change in its reconstruction or registry, which can outweigh a small change's own effect.", "without_the_change": "It stays polar, with 107% of the bulk's polarisation across its middle.", "polarised_upwards": {"outcome": "It stays polar, with 101% of the bulk's polarisation across its middle.", "shift_of_the_top's_electron_barrier_eV": {"r²SCAN+rVV10": -0.42, "PBEsol": -0.36, "LDA": -0.34, "RPBE": -0.37, "TASK": -0.44, "the_methods_agree_in_sign": "yes"}}, "polarised_downwards": {"outcome": "It stays polar, with 106% of the bulk's polarisation across its middle.", "shift_of_the_top's_electron_barrier_eV": {"r²SCAN+rVV10": 0.14, "PBEsol": 0.16, "LDA": 0.18, "RPBE": 0.16, "TASK": 0.17, "the_methods_agree_in_sign": "yes"}}}, "polarised_upwards": {"outcome": "It stays polar, with 101% of the bulk's polarisation across its middle.", "between_the_outermost_cation_planes_A": 17.65, "barriers_at_the_bottom_and_top_eV": {"HSE06's edges on r²SCAN+rVV10's line-up": {"for_electrons": [1.93, 2.04], "for_holes": [3.84, 3.73]}, "r²SCAN+rVV10": {"for_electrons": [1.51, 1.62], "for_holes": [3.1, 2.99]}, "PBEsol": {"for_electrons": [1.26, 1.39], "for_holes": [2.78, 2.65]}, "LDA": {"for_electrons": [1.21, 1.34], "for_holes": [2.78, 2.64]}, "RPBE": {"for_electrons": [1.32, 1.45], "for_holes": [2.83, 2.7]}, "TASK": {"for_electrons": [1.82, 1.96], "for_holes": [3.52, 3.38]}, "PBEsol_on_a_finer_k-mesh": {"for_electrons": [1.28, 1.38], "for_holes": [2.76, 2.66]}}, "upward_field_in_the_film_MV_per_cm": {"r²SCAN+rVV10": 0.6, "PBEsol": 0.7, "LDA": 0.8, "RPBE": 0.7, "TASK": 0.8}, "r²SCAN+rVV10_in_the_middle": {"upward_polarisation_of_its_structure_at_no_field_uC_per_cm2": 55.2, "upward_displacement_field_uC_per_cm2": 55.5, "strain_across_the_film_percent": -0.1}, "r²SCAN+rVV10_cation_planes_from_the_bottom": {"height_A": [0.0, 2.5, 5.04, 7.56, 10.09, 12.62, 15.13, 17.65], "cations'_offset_above_their_layer's_anions_A": [null, 0.28, 0.29, 0.29, 0.29, 0.3, 0.3, 0.4], "that_offset_in_the_bulk_A": [0.29, 0.29, 0.29, 0.29, 0.29, 0.29, 0.29, 0.29], "states_at_the_Fermi_level_per_eV_and_cation": [0.1, 0.0061, 0.00031, 2.8e-05, 7.4e-05, 0.0009, 0.017, 0.34], "cations'_mean_Bader_charge_e": [2.44, 2.67, 2.67, 2.67, 2.67, 2.67, 2.66, 2.3]}, "r²SCAN+rVV10_interfaces": {"bottom": {"outermost_cations_to_the_electrode's_first_plane_A": 2.79, "that_plane's_buckling_A": 0.22, "outermost_non-metals'_heights_beyond_those_cations_A": {"O": [1.12, 1.19, 1.21, 1.37, 1.39, 1.48]}, "contacts_from_the_film_to_the_electrode": [{"pair": "O–W", "per_nm2": 18.9, "shortest_and_mean_A": [2.07, 2.18]}, {"pair": "Zr–W", "per_nm2": 13.9, "shortest_and_mean_A": [2.94, 3.41]}, {"pair": "Hf–W", "per_nm2": 15.1, "shortest_and_mean_A": [2.94, 3.52]}], "Bader_charge_of_the_electrode's_nearer_half_e_per_nm2": 3.2, "outermost_non-metals'_mean_Bader_charges_e": {"O": -1.26}, "search": "PET-MAD relaxed 192 structures, and DFT tried 4. In J/m² over the chosen one they had 0.00, 0.04, 0.20, 0.16 in r²SCAN+rVV10, roughly, and 0.00, 0.04, 0.13, 0.14 on PET-MAD."}, "top": {"outermost_cations_to_the_electrode's_first_plane_A": 2.56, "that_plane's_buckling_A": 0.4, "outermost_non-metals'_heights_beyond_those_cations_A": {"O": [0.26, 0.34, 0.49, 0.5, 0.51, 0.77, 0.78, 1.03, 1.05]}, "contacts_from_the_film_to_the_electrode": [{"pair": "O–W", "per_nm2": 15.1, "shortest_and_mean_A": [1.98, 2.12]}, {"pair": "Nb–W", "per_nm2": 26.5, "shortest_and_mean_A": [2.67, 3.2]}], "Bader_charge_of_the_electrode's_nearer_half_e_per_nm2": 3.34, "outermost_non-metals'_mean_Bader_charges_e": {"O": -1.19}, "search": "PET-MAD relaxed 192 structures, and DFT tried 4. In J/m² over the chosen one they had 0.00, 0.00, 0.05, 0.01 in r²SCAN+rVV10, roughly, and 0.00, 0.06, 0.12, 0.15 on PET-MAD."}}, "r²SCAN+rVV10_structure": {"formula": "O99Hf21Zr21Nb6W55", "cell_A": [[5.245, 0.0, 0.0], [0.005, 15.105, 0.0], [0.778, 3.033, 31.789]], "only_these_atoms_are_printed": "those from 0.7 Å inside the outermost cations' planes to 3.7 Å outside", "atoms_x_y_z_A": "W 2.13 11.37 -2.91; W 3.43 3.07 -2.90; W 0.66 4.58 -2.90; W 4.97 10.06 -2.85; W 3.90 0.51 -2.84; W 1.00 1.78 -2.73; W 1.54 14.26 -2.73; W 2.48 8.53 -2.73; W 3.00 5.83 -2.71; W 0.04 7.15 -2.70; W 4.42 12.70 -2.69; O 1.38 10.01 -1.48; O 4.22 8.73 -1.39; O 3.37 14.21 -1.37; O 0.68 3.35 -1.21; O 3.28 4.25 -1.19; O 0.58 13.39 -1.12; Zr 2.43 12.67 -0.05; Hf 5.04 4.91 -0.04; Zr 2.40 2.61 -0.03; Hf 5.07 15.05 0.00; Zr 2.53 7.54 0.03; Hf 5.11 10.03 0.09; O 0.76 6.61 0.63; O 3.39 11.00 0.67; O 3.38 0.94 0.70; Nb 2.77 10.01 17.51; Nb 0.21 7.67 17.57; Nb 2.83 15.06 17.64; Nb 0.14 12.73 17.65; Nb 0.27 2.63 17.75; Nb 2.96 4.83 17.80; O 2.08 1.76 17.92; O 4.76 0.80 17.99; O 1.17 11.11 18.14; O 4.16 6.32 18.15; O 3.72 11.64 18.16; O 1.52 6.23 18.42; O 4.20 9.04 18.43; O 1.50 8.79 18.68; O 1.51 13.86 18.70; W 2.22 2.13 20.00; W 5.03 0.81 20.12; W 1.09 10.41 20.13; W 1.71 4.84 20.15; W 4.56 3.49 20.17; W 3.46 11.69 20.21; W 1.44 7.48 20.25; W 4.21 6.22 20.25; W 2.84 14.41 20.29; W 3.89 8.94 20.39; W 0.49 13.06 20.40"}}, "polarised_downwards": {"outcome": "It stays polar, with 106% of the bulk's polarisation across its middle.", "between_the_outermost_cation_planes_A": 17.78, "barriers_at_the_bottom_and_top_eV": {"HSE06's edges on r²SCAN+rVV10's line-up": {"for_electrons": [2.44, 2.12], "for_holes": [3.34, 3.66]}, "r²SCAN+rVV10": {"for_electrons": [2.02, 1.7], "for_holes": [2.61, 2.93]}, "PBEsol": {"for_electrons": [1.73, 1.46], "for_holes": [2.33, 2.6]}, "LDA": {"for_electrons": [1.66, 1.43], "for_holes": [2.35, 2.58]}, "RPBE": {"for_electrons": [1.81, 1.52], "for_holes": [2.37, 2.65]}, "TASK": {"for_electrons": [2.39, 2.05], "for_holes": [2.98, 3.31]}, "PBEsol_on_a_finer_k-mesh": {"for_electrons": [1.74, 1.46], "for_holes": [2.32, 2.6]}}, "upward_field_in_the_film_MV_per_cm": {"r²SCAN+rVV10": -1.8, "PBEsol": -1.5, "LDA": -1.3, "RPBE": -1.6, "TASK": -1.9}, "r²SCAN+rVV10_in_the_middle": {"upward_polarisation_of_its_structure_at_no_field_uC_per_cm2": -57.8, "upward_displacement_field_uC_per_cm2": -58.7, "strain_across_the_film_percent": -0.2}, "r²SCAN+rVV10_cation_planes_from_the_bottom": {"height_A": [0.0, 2.49, 5.0, 7.52, 10.04, 12.57, 15.1, 17.78], "cations'_offset_above_their_layer's_anions_A": [null, -0.31, -0.31, -0.31, -0.31, -0.3, -0.29, -0.05], "that_offset_in_the_bulk_A": [-0.29, -0.29, -0.29, -0.29, -0.29, -0.29, -0.29, -0.29], "states_at_the_Fermi_level_per_eV_and_cation": [0.21, 0.0082, 0.00059, 5.5e-05, 4.4e-05, 0.00046, 0.0089, 0.29], "cations'_mean_Bader_charge_e": [2.28, 2.66, 2.67, 2.67, 2.67, 2.67, 2.67, 2.4]}, "r²SCAN+rVV10_interfaces": {"bottom": {"outermost_cations_to_the_electrode's_first_plane_A": 2.55, "that_plane's_buckling_A": 0.34, "outermost_non-metals'_heights_beyond_those_cations_A": {"O": [0.31, 0.35, 0.43, 0.46, 0.51, 0.9]}, "contacts_from_the_film_to_the_electrode": [{"pair": "O–W", "per_nm2": 8.8, "shortest_and_mean_A": [2.02, 2.09]}, {"pair": "Zr–W", "per_nm2": 15.1, "shortest_and_mean_A": [2.82, 3.26]}, {"pair": "Hf–W", "per_nm2": 15.1, "shortest_and_mean_A": [2.84, 3.3]}], "Bader_charge_of_the_electrode's_nearer_half_e_per_nm2": -0.03, "outermost_non-metals'_mean_Bader_charges_e": {"O": -1.26}, "search": "PET-MAD relaxed 192 structures, and DFT tried 4. In J/m² over the chosen one they had 0.00, 0.08, 0.11, 0.12 in r²SCAN+rVV10, roughly, and 0.00, 0.07, 0.09, 0.11 on PET-MAD."}, "top": {"outermost_cations_to_the_electrode's_first_plane_A": 2.78, "that_plane's_buckling_A": 0.32, "outermost_non-metals'_heights_beyond_those_cations_A": {"O": [0.84, 0.92, 1.01, 1.04, 1.09, 1.28, 1.43, 1.47, 1.48]}, "contacts_from_the_film_to_the_electrode": [{"pair": "O–W", "per_nm2": 24.0, "shortest_and_mean_A": [2.0, 2.15]}, {"pair": "Nb–W", "per_nm2": 22.7, "shortest_and_mean_A": [2.68, 3.27]}], "Bader_charge_of_the_electrode's_nearer_half_e_per_nm2": 6.02, "outermost_non-metals'_mean_Bader_charges_e": {"O": -1.17}, "search": "PET-MAD relaxed 192 structures, and DFT tried 4. In J/m² over the chosen one they had 0.00, 0.01, 0.04, 0.02 in r²SCAN+rVV10, roughly, and 0.00, 0.02, 0.04, 0.05 on PET-MAD."}}, "r²SCAN+rVV10_structure": {"formula": "O99Nb6Hf21Zr21W55", "cell_A": [[5.245, 0.0, 0.0], [0.005, 15.105, 0.0], [1.814, -1.94, 31.914]], "only_these_atoms_are_printed": "those from 0.7 Å inside the outermost cations' planes to 3.7 Å outside", "atoms_x_y_z_A": "W 4.93 7.05 -2.74; W 2.61 5.70 -2.73; W 1.53 11.18 -2.61; W 0.74 1.57 -2.59; W 3.66 0.21 -2.58; W 1.13 13.90 -2.57; W 3.87 12.54 -2.56; W 1.98 8.39 -2.48; W 4.47 9.84 -2.43; W 0.29 4.40 -2.42; W 3.06 2.90 -2.40; O 3.71 13.94 -0.90; O 1.07 14.02 -0.51; O 1.85 8.39 -0.46; O 4.43 9.53 -0.43; O 0.45 4.39 -0.35; O 3.07 3.13 -0.31; Zr 2.36 0.37 -0.08; Zr 2.49 10.27 0.00; Hf 5.07 12.58 0.01; Hf 5.02 2.51 0.01; Zr 2.44 5.06 0.02; Hf 5.17 7.70 0.04; Nb 0.01 5.25 17.42; Nb 2.70 2.50 17.53; Nb 2.64 12.57 17.54; Nb 0.33 0.03 17.95; Nb 2.94 7.73 18.10; Nb 0.47 9.67 18.14; O 4.45 1.47 18.62; O 4.10 6.19 18.70; O 1.45 6.43 18.79; O 2.01 1.08 18.82; O 1.65 11.41 18.87; O 0.35 4.20 19.06; O 3.53 13.38 19.21; O 4.21 10.74 19.25; O 2.85 3.61 19.26; W 1.18 7.94 20.36; W 2.30 14.73 20.43; W 1.51 5.15 20.47; W 3.52 9.18 20.50; W 0.02 13.56 20.56; W 2.91 11.98 20.60; W 4.81 1.06 20.60; W 4.42 3.72 20.63; W 0.61 10.67 20.63; W 4.00 6.56 20.66; W 2.04 2.31 20.68"}}, "run_times": ["r²SCAN+rVV10 relaxation of the film's bulk crystal in VASP (12 atoms): 974 s on 32 vCPUs (AMD EPYC).", "r²SCAN+rVV10, PBEsol, LDA, RPBE, TASK band edges of the film's bulk crystal in VASP (12 atoms): 110 s on 32 vCPUs (AMD EPYC).", "HSE06 band edges of the film's bulk crystal in VASP (12 atoms): 2,856 s on 32 vCPUs (AMD EPYC).", "r²SCAN+rVV10 Berry phases and PBEsol optical permittivity of the film's bulk crystal in VASP (12 atoms): 1,084 s on 32 vCPUs (AMD EPYC).", "r²SCAN+rVV10 relaxation of an electrode's bulk crystal in VASP (2 atoms): 181 s on 16 vCPUs (AMD EPYC).", "search for an interface's structure with the learned potential PET-MAD, 4 runs (127 to 130 atoms): 542 to 964 s each on 32 vCPUs (AMD EPYC, Intel Xeon).", "first relaxation of a capacitor with the learned potential PET-MAD, 18 runs (163 to 202 atoms): 18 to 69 s each on 8 vCPUs (AMD EPYC, Intel Xeon).", "r²SCAN+rVV10 relaxation of a capacitor in VASP, with steps from PET-MAD, 19 runs (163 to 202 atoms): 1,349 to 7,434 s each on 32 vCPUs (AMD EPYC, Intel Xeon).", "r²SCAN+rVV10 single point of a capacitor in VASP, with Bader charges by critic2, 3 runs (199 to 202 atoms): 1,818 to 3,335 s each on 32 vCPUs (AMD EPYC).", "PBEsol, LDA, RPBE single points of a capacitor in VASP, 3 runs (199 to 202 atoms): 1,621 to 3,388 s each on 32 vCPUs (AMD EPYC).", "PBEsol single point of a capacitor in VASP, 3 runs (199 to 202 atoms): 1,521 to 2,415 s each on 32 vCPUs (AMD EPYC).", "r²SCAN+rVV10 single point of a capacitor with spin in VASP, 3 runs (199 to 202 atoms): 2,469 to 5,379 s each on 32 vCPUs (AMD EPYC).", "TASK single point of a capacitor in VASP, 3 runs (199 to 202 atoms): 1,969 to 3,222 s each on 32 vCPUs (AMD EPYC).", "r²SCAN+rVV10 band edges and Berry phase of a crystal that repeats the film's middle in VASP, 3 runs (12 atoms): 81 to 96 s each on 32 vCPUs (AMD EPYC, Intel Xeon).", "tighter r²SCAN+rVV10 single point of a capacitor with spin in VASP (199 atoms): 4,264 s on 32 vCPUs (AMD EPYC)."]}